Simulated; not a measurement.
{"formula": "Sc4GeTe3", "space_group": "Cmmm", "property": "surface energy and work function", "of": {"face": "(0 1 0)", "terminations": ["Sc2GeTe, with Sc at 2.69 Å beneath it as cut", "Sc, with 2 Te at 0.22 Å beneath it as cut"]}, "method": {"name": "r²SCAN on a slab", "program": "dft", "known_error": "In our r²SCAN tests, work functions were 0.2 eV too low on average and up to 0.7 (37 faces of 16 crystals), and five elements' mean surface energies within 21% of measurement; compounds' are untested."}, "notes": ["The surface stress is rough: in our test on one face of a metal, it went from 0.8 to 1.9 N/m with the mesh and the thickness.", "The cut breaks 8.9 Sc–Te (2.92 to 3.12 Å) and 3.0 Sc–Ge (2.69 Å) bonds per nm², for the two new faces together.", "The slab's two sides differ, so its energy and stress are their means, and any pair of numbers is in the order of the terminations.", "The slab is bare and stoichiometric. A learned potential (PET-OMat) chose its cut and starting positions, from which r²SCAN relaxed it, with its middle held. A reconstruction may have been missed, and no other thickness was tried.", "The values leave out spin–orbit coupling."], "values": {"mean_surface_energy_J_per_m2": 0.53, "work_function_eV": [3.61, 3.26], "mean_tensile_surface_stress_averaged_over_directions_N_per_m": 1.6, "outer_atoms_move_out_from_slab_middle_A": [{"Sc": -0.1, "Ge": 0.05, "Te": 0.08}, {"Sc": -0.5}]}, "structure": {"cell": {"a": 8.271, "b": 11.621, "c": 4.076}, "sites": [["Sc", "4g", 0.2794, 0, 0], ["Sc", "4j", 0, 0.2689, 0.5], ["Ge", "2c", 0.5, 0, 0.5], ["Te", "2d", 0, 0, 0.5], ["Te", "4e", 0.25, 0.25, 0]], "relaxed_in": "r²SCAN", "starting_structure": "a calculated one from the Alexandria database", "slab": {"atoms": 24, "thickness_A": 17.4, "surface_cell": {"a": 4.08, "b": 8.27, "gamma": 90.0}}}, "ground_state": {"method": "r²SCAN", "program": "dft", "energy_above_hull_meV_per_atom": 15, "magnetic_order": "none"}, "run_times": {"this_property": ["The learned potential PET-OMat, first guess at the structure, which DFT may not use (8 atoms): 9 s on 4 vCPUs (Intel Xeon).", "The learned potential PET-OMat, screening and relaxations of candidate slabs, 3 runs (at most 112 atoms): from 35 s (1 face) to 2.7 min (13 faces) on 16 vCPUs (AMD EPYC), summing to 4.2 min.", "r²SCAN relaxation in a fixed cell, 3 runs (cell with vacuum): from 34 s (24 atoms, 45 k-points, 5 steps) to 54 s (32 atoms, 30 k-points, 4 steps) on 16 vCPUs (AMD EPYC), summing to 2.1 min.", "r²SCAN single point, 6 runs: from 21 s (8 atoms, 1,127 k-points) to 69 s (32 atoms, 56 k-points, cell with vacuum) on 16 vCPUs (AMD EPYC), summing to 4.0 min.", "Together these used 2.8 vCPU-hours.", "These runs were for 3 cuts of its faces together."]}}